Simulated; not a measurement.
{"subject": "Diffusion of N as an interstitial along the coincidence interface of Si-terminated CoSi2(111) with N-terminated WC-type TaN(0001)", "series": ["Interstitials diffusing along the coincidence interface of Si-terminated CoSi2(111) with N-terminated WC-type TaN(0001), in which the moving element changes", "Diffusion of N as an interstitial along interfaces of CoSi2 (fluorite), in which the liner or cap changes"], "method": "Plane-wave PAW r²SCAN, at a cutoff of 510 eV, with no spin–orbit coupling, zero-point energy, tunnelling or entropy. The periodic cell has 189 sites and one defect, 9.9 Å from its images. Its size is fixed, as are the atoms at its second interface, 15.2 Å away through the CoSi2 and 9.9 Å on the other side. The perfect crystal's cell has 96 sites, and meshes that are about as dense. A learned potential proposed the defect's forms and the hops between them, some of several atoms at once, from 4.5 Å into the CoSi2, where heights are negative, to 1.0 Å beyond the interface. The guest wasn't tried on the sites of the TaN or inside that, where it may lie lower. An optimiser of ours then relaxed on r²SCAN's forces the forms that might be lowest, and the forms and saddles of the lowest routes, aiming at 0.03 eV/Å, on 4 k-points and with a Gaussian smearing of 0.25 eV. Those runs had no spin. For some lesser hop it found only a path that stays under the route's top, and no saddle. Hops in which atoms pass from site to site in a ring round the cell, or that take an antisite about half its width from the rest of the defect, were left out. Each relaxed hop was traced from end to end, in steps that move no atom by more than about 1 Å, so a short one may have no points but its ends and its top. No frequencies were calculated. Each energy is a single point on 28 k-points, with a search for lower electronic states, extrapolated from a smearing of 0.15 eV. There the program solves a few k-points and interpolates to the rest, and the search's trials take a coarser mesh. The other methods are such single points on r²SCAN's deciding structures, on 28 k-points, scaled to their own volume of CoSi2: PBEsol (480 eV, lengths × 0.9993) and RPBE (480 eV, lengths × 1.0144). Lengths, charges and moments are r²SCAN's. A route is a chain of hops that carries N on without end, at least partly along the named direction, and its migration barrier is its highest point over that defect's lowest form. Each migration barrier counts from the lowest state in its own cell, so where the interface binds the mover it can have a higher one than the crystal and still carry more.", "known_errors": "In random cases without a gap, a second search, twice as hard and on another potential, changed the easiest direction's value by 0.03 eV on average (2% of the mean value), and by over 0.1 eV in 4 of 32, and the other direction's by 0.02 eV on average (1% of the mean value), and by over 0.1 eV in 3 of 32. In tests, mostly of metals' grain boundaries, a new search in a cell of about twice the area changed the easiest direction's value by 0.15 eV on average (8% of the mean value), and by over 0.1 eV in 7 of 12, and the other direction's by 0.13 eV on average (6% of the mean value), and by over 0.1 eV in 3 of 11. One ordered boundary or interface at 0 K isn't a real one, which is more disordered and has many routes. ", "lab_check": "This sort missed its lab check, of activation energies along wires' interfaces. Differences between liners or caps were off by 0.39 eV, or 128% of their measured size. Real liners and caps are often amorphous, and ours are crystals.", "clean_interface": {"method": "r²SCAN", "surface_cells_of_wire_and_partner": [7, 12], "angle_between_their_shortest_lattice_vectors_deg": 10.9, "wire_strain_percent": 0, "partner_principal_strains_percent": [-2.2, -2.2], "wire_thickness_A": 15.2, "partner_thickness_A": 9.9, "wire_atoms_in_a_full_layer": 21, "wire_atoms_added_at_the_interface": 0, "wires_outer_layers": [{"atoms": 21, "spacing_from_the_partners_first_layer_A": 2.14}], "pairs_across_the_interface": {"Co-N": {"shortest_A": 2.03, "within_2.36_A": {"pairs_per_nm2": 7.0, "mean_A": 2.12}}, "Co-Ta": {"shortest_A": 3.08, "within_3.55_A": {"pairs_per_nm2": 3.5, "mean_A": 3.29}}, "Si-N": {"shortest_A": 1.7, "within_2.18_A": {"pairs_per_nm2": 14.0, "mean_A": 1.8}}, "Si-Ta": {"shortest_A": 2.53, "within_3.37_A": {"pairs_per_nm2": 12.8, "mean_A": 3.0}}}, "a_layer_of_the_wire": "It has 3 planes, over which its values are means. The outermost plane is 1.38 Å from the partner's first layer.", "work_of_parting_one_layer_within_the_wire_J_m2": 3.07, "found_by": "learned potentials' searches over translations and the number of the wire's formula units, with the lowest forms relaxed in r²SCAN. The orientation and termination were chosen, and the interface was kept sharp."}, "doubts": ["Some of these results are doubtful; see the notes after them."], "at_the_interface": [{"defect": "N as an interstitial", "searched": {"PET-MAD": {"starts": 209, "forms": 208, "paths": 687}, "r²SCAN": {"forms": 38, "paths": 13, "further_tops_looked_at": 32}}, "forms": [{"form": "A", "N": {"height_A": -2.17, "neighbours_A": {"Si": [1.79, 1.8, 1.82], "Co": [1.93]}, "next_atom_beyond_those_A": 2.89, "Voronoi_volume_A3": 9.6, "Bader_charge_e": -2.26}, "over_the_lowest_form_eV": {"r²SCAN": 0.0}}, {"form": "B", "N": {"height_A": -1.81, "neighbours_A": {"Si": [1.81, 1.83, 1.89, 1.97]}, "next_atom_beyond_those_A": 2.77, "Voronoi_volume_A3": 10.2, "Bader_charge_e": -2.43, "moment_muB": -0.0}, "atoms_between_sites": ["Co", "N"], "host_atoms_well_off_their_sites": 1, "over_the_lowest_form_eV": {"r²SCAN": 0.0}}, {"form": "C", "N": {"height_A": -1.79, "neighbours_A": {"Si": [1.85, 1.85, 1.93], "Co": [1.96]}, "next_atom_beyond_those_A": 2.64, "Voronoi_volume_A3": 10.1, "Bader_charge_e": -2.15, "moment_muB": -0.01}, "atoms_between_sites": ["Co", "Co", "N", "Si", "Si"], "host_atoms_well_off_their_sites": 3, "over_the_lowest_form_eV": {"r²SCAN": 1.22}}, {"form": "D", "N": {"height_A": -2.38, "neighbours_A": {"Si": [1.79, 1.8, 1.86], "Co": [1.85]}, "next_atom_beyond_those_A": 2.85, "Voronoi_volume_A3": 9.8, "Bader_charge_e": -2.22}, "atoms_between_sites": ["Co", "N", "Si", "Si"], "host_atoms_well_off_their_sites": 3, "over_the_lowest_form_eV": {"r²SCAN": 1.26}}, {"form": "E", "N": {"height_A": -1.52, "neighbours_A": {"Si": [1.69, 1.71], "Co": [1.84]}, "next_atom_beyond_those_A": 2.56, "Voronoi_volume_A3": 10.3, "Bader_charge_e": -2.02}, "atoms_between_sites": ["Co", "Co", "Co", "N", "Si", "Si"], "host_atoms_well_off_their_sites": 4, "over_the_lowest_form_eV": {"r²SCAN": 1.4}}, {"form": "F", "N": {"height_A": -1.38, "neighbours_A": {"Si": [1.75, 1.75, 1.75], "Co": [1.9]}, "next_atom_beyond_those_A": 2.66, "Voronoi_volume_A3": 9.0, "Bader_charge_e": -2.34}, "atoms_between_sites": ["Co", "Co", "N", "Si", "Si", "Si", "Si"], "host_atoms_well_off_their_sites": 6, "over_the_lowest_form_eV": {"r²SCAN": 1.49}}, {"form": "G", "N": {"height_A": -2.03, "neighbours_A": {"Si": [1.78, 1.82, 1.89], "Co": [1.85]}, "next_atom_beyond_those_A": 2.83, "Voronoi_volume_A3": 9.8, "Bader_charge_e": -2.19, "moment_muB": 0.02}, "atoms_between_sites": ["N", "Si"], "host_atoms_well_off_their_sites": 1, "over_the_lowest_form_eV": {"r²SCAN": 1.66}}, {"form": "H", "N": {"height_A": -2.04, "neighbours_A": {"Si": [1.77, 1.83, 1.87], "Co": [1.88]}, "next_atom_beyond_those_A": 2.77, "Voronoi_volume_A3": 9.8, "Bader_charge_e": -2.21, "moment_muB": 0.02}, "atoms_between_sites": ["Co", "N", "Si", "Si", "Si", "Si"], "host_atoms_well_off_their_sites": 5, "over_the_lowest_form_eV": {"r²SCAN": 1.72}}], "main_hops": [{"hop": 1, "between_forms": ["C", "D"], "atoms_that_move_A": [["Co", 1.24], ["N", 0.93]], "N_at_the_top": {"height_A": -1.94, "neighbours_A": {"Si": [1.78, 1.84, 1.88], "Co": [1.88]}, "next_atom_beyond_those_A": 2.66, "Voronoi_volume_A3": 9.7, "Bader_charge_e": -2.21, "moment_muB": -0.01}, "top_over_its_two_ends_eV": {"r²SCAN": [0.48, 0.44]}, "top_over_the_lowest_form_eV": {"r²SCAN": 1.7}}, {"hop": 2, "between_forms": ["E", "C"], "atoms_that_move_A": [["Co", 1.33]], "Co_at_the_top": {"height_A": -0.76, "neighbours_A": {"N": [1.87, 1.91]}, "next_atom_beyond_those_A": 2.2, "Voronoi_volume_A3": 10.3, "Bader_charge_e": 0.39, "moment_muB": 1.27}, "top_over_its_two_ends_eV": {"r²SCAN": [0.3, 0.48]}, "top_over_the_lowest_form_eV": {"r²SCAN": 1.7}}, {"hop": 3, "between_forms": ["G", "E"], "atoms_that_move_A": [["N", 1.62], ["Co", 0.86], ["Si", 0.85], ["Si", 0.85]], "N_at_the_top": {"height_A": -1.33, "neighbours_A": {"Si": [1.65, 1.66], "Co": [1.99, 2.03]}, "next_atom_beyond_those_A": 2.6, "Voronoi_volume_A3": 9.5, "Bader_charge_e": -2.15, "moment_muB": 0.03}, "top": "A saddle that converged only to 0.22 eV/Å.", "top_over_its_two_ends_eV": {"r²SCAN": [0.42, 0.68]}, "top_over_the_lowest_form_eV": {"r²SCAN": 2.08}}, {"hop": 4, "between_forms": ["F", "H"], "atoms_that_move_A": [["N", 1.69]], "N_at_the_top": {"height_A": -2.03, "neighbours_A": {"Co": [1.88], "Si": [1.89, 1.9, 1.95, 2.14]}, "next_atom_beyond_those_A": 2.97, "Voronoi_volume_A3": 9.6, "Bader_charge_e": -2.2, "moment_muB": 0.01}, "top": "A saddle that converged only to 0.24 eV/Å.", "top_over_its_two_ends_eV": {"r²SCAN": [0.69, 0.46]}, "top_over_the_lowest_form_eV": {"r²SCAN": 2.18}}], "lowest_route_along_[-101]": {"hops_in_a_repeat": 14, "repeat_A": {"[-101]": 1.88, "[1-21]": 9.76}, "highest_hop": 4, "migration_barrier_eV": {"r²SCAN": 2.18, "PBEsol": 1.99, "RPBE": 1.88}}, "lowest_route_along_[1-21]": {"hops_in_a_repeat": 14, "repeat_A": {"[-101]": 1.88, "[1-21]": 9.76}, "highest_hop": 4, "migration_barrier_eV": {"r²SCAN": 2.18, "PBEsol": 1.99, "RPBE": 1.88}}}], "result": {"along [-101]": {"migration_barrier_eV": {"r²SCAN": 2.18, "PBEsol": 1.99, "RPBE": 1.88}}, "along [1-21]": {"migration_barrier_eV": {"r²SCAN": 2.18, "PBEsol": 1.99, "RPBE": 1.88}}, "log10_rates": {"about": "The common logarithm of (kT/h) exp(−E/kT), per second, with that migration barrier as E. The prefactor is assumed, and entropies and correlation are left out, so it may be off by a few powers of ten. It's for a defect that is already there.", "at_100_C": {"easiest direction": {"r²SCAN": -16.6, "PBEsol": -14.0, "RPBE": -12.5, "spread": 4.1}}, "at_400_C": {"easiest direction": {"r²SCAN": -3.2, "PBEsol": -1.8, "RPBE": -0.9, "spread": 2.3}}}}, "structures": {"of": "N as an interstitial, at the interface, relaxed in r²SCAN", "cell_A": [[9.3964, 3.255, 0.0], [-7.5171, 6.51, 0.0], [-0.7754, 0.2275, 25.0582]], "interface_at_z_A": 12.53, "symbols": "Si Si Si Si Si Si Si Co Co Co Co Co Co Co Si Si Si Si Si Si Si Ta Ta Ta Ta Ta Ta Ta Ta Ta Ta Ta Ta N N N N N N N N N N N N Si Si Si Si Si Si Si Co Co Co Co Co Co Co Si Si Si Si Si Si Si Si Si Si Si Si Si Si Co Co Co Co Co Co Co Si Si Si Si Si Si Si Si Si Si Si Si Si Si Co Co Co Co Co Co Co Si Si Si Si Si Si Si Si Si Si Si Si Si Si Co Co Co Co Co Co Co Si Si Si Si Si Si Si N N N N N N N N N N N N Ta Ta Ta Ta Ta Ta Ta Ta Ta Ta Ta Ta N N N N N N N N N N N N Ta Ta Ta Ta Ta Ta Ta Ta Ta Ta Ta Ta N N N N N N N N N N N N N", "lowest_form_A": [[-0.59, 0.9, 23.2], [-2.21, 4.07, 23.35], [-4.24, 7.51, 22.83], [1.65, 4.19, 22.98], [0.08, 7.57, 22.54], [5.31, 4.47, 23.31], [3.68, 7.44, 23.27], [6.92, 2.9, 23.79], [-4.01, 3.24, 24.41], [-6.06, 6.5, 23.66], [-0.22, 3.02, 23.9], [-2.21, 6.38, 23.61], [3.49, 3.05, 23.75], [1.75, 6.31, 23.8], [-2.16, 1.92, 24.7], [-4.09, 5.49, 24.52], [1.62, 2.03, 24.68], [-0.27, 5.27, 24.54], [-2.31, 8.39, 24.72], [3.48, 5.18, 24.72], [1.52, 8.48, 24.53], [0.34, 1.65, 20.4], [-3.5, 4.88, 20.4], [-2.52, 2.18, 20.39], [0.32, 9.25, 20.28], [-6.31, 5.42, 20.39], [4.04, 5.92, 20.4], [5.02, 3.21, 20.4], [1.24, 6.48, 20.29], [2.19, 3.77, 20.4], [-4.4, 7.58, 20.32], [-1.62, 7.06, 20.34], [-0.64, 4.39, 20.41], [-1.22, 1.07, 21.62], [-5.1, 4.27, 21.66], [5.32, 4.85, 21.65], [-1.12, 8.68, 21.72], [1.47, 8.1, 21.56], [2.38, 5.4, 21.76], [3.46, 2.63, 21.77], [-0.35, 6.09, 21.67], [0.6, 3.31, 21.8], [-5.9, 7.04, 21.73], [-3.16, 6.54, 21.75], [-2.22, 3.82, 21.66], [-5.23, 6.06, 0.98], [0.45, 2.78, 1.1], [-1.4, 6.03, 0.98], [4.19, 2.79, 1.09], [2.33, 6.04, 1.03], [0.39, 9.26, 1.04], [6.04, 5.93, 1.45], [2.3, 8.22, 1.75], [-1.43, 1.64, 1.89], [-3.32, 4.91, 1.68], [2.33, 1.67, 1.86], [0.44, 4.96, 1.78], [-1.48, 8.16, 1.86], [4.14, 4.91, 1.92], [0.45, 0.59, 2.63], [-1.42, 3.86, 2.61], [-3.34, 7.06, 2.6], [2.26, 3.84, 2.64], [0.44, 7.12, 2.57], [6.05, 3.79, 2.69], [4.15, 7.14, 2.6], [-3.35, 4.93, 4.06], [2.28, 1.68, 4.15], [0.41, 4.92, 4.1], [-1.48, 8.19, 4.16], [4.14, 4.92, 4.2], [2.3, 8.21, 4.09], [-1.48, 1.65, 4.18], [4.18, 7.11, 4.87], [0.41, 0.6, 4.93], [-1.49, 3.83, 4.88], [-3.37, 7.1, 4.88], [2.26, 3.83, 4.94], [0.44, 7.11, 4.84], [6.01, 3.85, 4.97], [-5.25, 6.01, 5.67], [0.38, 2.76, 5.72], [-1.46, 6.02, 5.52], [4.14, 2.76, 5.72], [2.29, 6.02, 5.64], [0.39, 9.27, 5.65], [6.03, 6.01, 5.72], [-1.5, 3.8, 7.15], [-3.41, 7.16, 7.14], [2.27, 3.84, 7.2], [0.43, 7.16, 7.11], [5.99, 3.85, 7.24], [4.14, 7.06, 7.14], [0.37, 0.61, 7.22], [5.98, 6.02, 8.13], [-5.28, 5.95, 7.99], [0.35, 2.8, 8.1], [-1.48, 6.09, 7.76], [4.1, 2.76, 8.11], [2.31, 6.01, 7.95], [0.37, 9.29, 7.95], [-3.3, 5.0, 8.32], [2.24, 1.63, 8.64], [0.37, 5.03, 8.42], [-1.49, 8.16, 8.72], [4.09, 4.91, 8.86], [2.18, 8.12, 8.76], [-1.54, 1.64, 8.82], [0.34, 2.29, 10.36], [-1.56, 5.9, 10.02], [4.3, 2.77, 10.36], [2.17, 5.85, 10.22], [0.33, 9.23, 10.17], [5.91, 5.78, 10.4], [-5.62, 5.95, 10.28], [-1.54, 1.46, 11.2], [-3.62, 4.88, 10.45], [2.82, 2.0, 11.78], [0.23, 4.5, 10.52], [-1.39, 8.04, 11.06], [4.0, 4.94, 11.44], [1.92, 7.94, 11.14], [-1.8, 3.83, 11.56], [-3.25, 6.74, 11.63], [1.64, 4.03, 12.13], [0.14, 6.44, 11.66], [6.03, 3.66, 12.02], [4.1, 7.2, 11.64], [-7.5, 6.59, 12.34], [-1.23, 1.06, 13.18], [-5.04, 4.3, 13.28], [5.28, 4.76, 13.17], [-1.27, 8.75, 13.12], [1.6, 8.23, 13.16], [2.45, 5.26, 13.19], [3.4, 2.68, 13.38], [-0.29, 6.01, 13.28], [0.66, 3.29, 13.37], [-6.06, 7.08, 13.2], [-3.13, 6.46, 13.3], [-2.14, 3.82, 13.25], [0.3, 1.67, 14.6], [-3.46, 4.85, 14.54], [-2.51, 2.16, 14.51], [0.28, 9.21, 14.54], [-6.26, 5.41, 14.57], [4.06, 5.9, 14.52], [4.97, 3.22, 14.58], [1.28, 6.54, 14.52], [2.2, 3.77, 14.69], [-4.43, 7.56, 14.54], [-1.57, 7.08, 14.53], [-0.62, 4.37, 14.57], [-1.28, 1.09, 16.02], [-5.02, 4.31, 16.02], [5.31, 4.87, 16.03], [-1.26, 8.67, 16.02], [1.56, 8.14, 16.01], [2.51, 5.43, 16.05], [3.44, 2.68, 16.07], [-0.31, 5.98, 16.01], [0.61, 3.26, 16.09], [-5.98, 7.05, 16.04], [-3.15, 6.5, 16.01], [-2.2, 3.79, 16.02], [0.29, 1.63, 17.48], [-3.46, 4.87, 17.46], [-2.52, 2.17, 17.46], [0.3, 9.22, 17.43], [-6.28, 5.41, 17.46], [4.06, 5.96, 17.47], [5.0, 3.25, 17.48], [1.24, 6.51, 17.44], [2.18, 3.79, 17.5], [-4.4, 7.58, 17.46], [-1.58, 7.04, 17.44], [-0.65, 4.34, 17.48], [-1.26, 1.1, 18.89], [-5.04, 4.32, 18.91], [5.32, 4.86, 18.92], [-1.26, 8.67, 18.87], [1.55, 8.13, 18.85], [2.5, 5.41, 18.9], [3.44, 2.7, 18.91], [-0.34, 5.97, 18.87], [0.61, 3.27, 18.93], [-5.98, 7.04, 18.9], [-3.15, 6.49, 18.89], [-2.21, 3.81, 18.92], [1.78, 1.23, 10.36]], "top_of_the_easiest_route_A": [[-0.59, 0.9, 23.2], [-2.21, 4.07, 23.35], [-4.24, 7.51, 22.83], [1.65, 4.19, 22.98], [0.08, 7.57, 22.54], [5.31, 4.47, 23.31], [3.68, 7.44, 23.27], [6.92, 2.9, 23.79], [-4.01, 3.24, 24.41], [-6.06, 6.5, 23.66], [-0.22, 3.02, 23.9], [-2.21, 6.38, 23.61], [3.49, 3.05, 23.75], [1.75, 6.31, 23.8], [-2.16, 1.92, 24.7], [-4.09, 5.49, 24.52], [1.62, 2.03, 24.68], [-0.27, 5.27, 24.54], [-2.31, 8.39, 24.72], [3.48, 5.18, 24.72], [1.52, 8.48, 24.53], [0.34, 1.65, 20.4], [-3.5, 4.88, 20.4], [-2.52, 2.18, 20.39], [0.32, 9.25, 20.28], [-6.31, 5.42, 20.39], [4.04, 5.92, 20.4], [5.02, 3.21, 20.4], [1.24, 6.48, 20.29], [2.19, 3.77, 20.4], [-4.4, 7.58, 20.32], [-1.62, 7.06, 20.34], [-0.64, 4.39, 20.41], [-1.22, 1.07, 21.62], [-5.1, 4.27, 21.66], [5.32, 4.85, 21.65], [-1.12, 8.68, 21.72], [1.47, 8.1, 21.56], [2.38, 5.4, 21.76], [3.46, 2.63, 21.77], [-0.35, 6.09, 21.67], [0.6, 3.31, 21.8], [-5.9, 7.04, 21.73], [-3.16, 6.54, 21.75], [-2.22, 3.82, 21.66], [-5.16, 6.02, 0.98], [0.54, 2.72, 1.11], [-1.32, 5.98, 0.98], [4.27, 2.74, 1.09], [2.4, 5.98, 1.03], [0.48, 9.2, 1.04], [6.18, 5.85, 1.44], [2.4, 8.15, 1.75], [-1.31, 1.57, 1.89], [-3.23, 4.84, 1.67], [2.44, 1.61, 1.85], [0.53, 4.9, 1.77], [-1.38, 8.1, 1.86], [4.26, 4.86, 1.92], [0.58, 0.51, 2.6], [-1.3, 3.8, 2.59], [-3.23, 6.98, 2.6], [2.38, 3.77, 2.62], [0.54, 7.04, 2.59], [6.18, 3.71, 2.68], [4.27, 7.08, 2.58], [-3.15, 4.81, 4.05], [2.5, 1.55, 4.14], [0.62, 4.82, 4.1], [-1.26, 8.04, 4.16], [4.38, 4.78, 4.2], [2.49, 8.06, 4.1], [-1.27, 1.54, 4.18], [4.39, 6.97, 4.87], [0.63, 0.45, 4.88], [-1.27, 3.74, 4.86], [-3.13, 6.95, 4.89], [2.5, 3.71, 4.91], [0.64, 6.96, 4.88], [6.26, 3.69, 4.96], [-5.0, 5.87, 5.62], [0.62, 2.63, 5.61], [-1.23, 5.88, 5.65], [4.39, 2.6, 5.7], [2.53, 5.88, 5.65], [0.65, 9.12, 5.67], [6.28, 5.88, 5.65], [-1.19, 3.69, 7.13], [-3.03, 6.93, 7.17], [2.59, 3.66, 7.18], [0.72, 6.9, 7.16], [6.36, 3.65, 7.21], [4.5, 6.89, 7.16], [0.7, 0.38, 7.14], [6.39, 5.81, 7.97], [-4.9, 5.81, 7.92], [0.68, 2.55, 7.89], [-1.15, 5.86, 7.96], [4.48, 2.58, 8.06], [2.62, 5.81, 7.97], [0.76, 9.04, 7.98], [-2.98, 4.73, 8.69], [2.56, 1.48, 8.52], [0.72, 4.72, 8.58], [-1.17, 7.97, 8.8], [4.54, 4.75, 8.79], [2.67, 7.97, 8.64], [-1.14, 1.48, 8.73], [0.72, 2.51, 10.16], [-1.06, 5.8, 10.24], [4.68, 2.68, 10.36], [2.8, 5.8, 10.2], [0.55, 9.18, 10.11], [6.56, 5.83, 10.22], [-4.7, 5.82, 10.14], [-1.08, 1.36, 11.2], [-2.9, 4.69, 10.98], [2.74, 1.49, 10.69], [0.93, 4.66, 10.78], [-1.01, 8.04, 11.22], [4.7, 4.86, 11.16], [1.8, 8.35, 11.6], [-0.81, 3.52, 11.99], [-2.96, 6.91, 11.58], [2.79, 4.07, 12.08], [0.56, 6.47, 11.94], [6.46, 3.77, 12.24], [4.57, 7.05, 11.62], [-6.52, 7.08, 11.67], [-1.43, 1.1, 13.17], [-5.08, 4.3, 13.23], [5.29, 4.83, 13.14], [-1.26, 8.78, 13.17], [1.48, 8.14, 13.37], [2.45, 5.35, 13.31], [3.29, 2.82, 13.24], [-0.31, 6.02, 13.35], [0.45, 3.31, 13.28], [-6.05, 7.12, 13.3], [-3.18, 6.6, 13.25], [-2.16, 3.85, 13.14], [0.2, 1.66, 14.54], [-3.48, 4.92, 14.49], [-2.58, 2.22, 14.53], [0.26, 9.24, 14.58], [-6.31, 5.43, 14.52], [4.02, 5.96, 14.55], [4.91, 3.26, 14.55], [1.23, 6.51, 14.62], [2.06, 3.8, 14.64], [-4.46, 7.64, 14.52], [-1.62, 7.12, 14.54], [-0.7, 4.41, 14.61], [-1.32, 1.12, 16.03], [-5.06, 4.34, 16.0], [5.27, 4.89, 16.03], [-1.31, 8.7, 16.03], [1.53, 8.16, 16.04], [2.47, 5.42, 16.07], [3.38, 2.72, 16.04], [-0.36, 6.0, 16.06], [0.54, 3.27, 16.08], [-6.02, 7.07, 16.01], [-3.19, 6.53, 15.99], [-2.26, 3.83, 16.03], [0.27, 1.64, 17.47], [-3.49, 4.89, 17.45], [-2.55, 2.19, 17.47], [0.28, 9.24, 17.44], [-6.3, 5.44, 17.45], [4.04, 5.97, 17.47], [4.96, 3.27, 17.46], [1.22, 6.52, 17.46], [2.15, 3.8, 17.49], [-4.43, 7.6, 17.44], [-1.62, 7.06, 17.45], [-0.68, 4.36, 17.49], [-1.27, 1.12, 18.89], [-5.06, 4.34, 18.91], [5.3, 4.87, 18.92], [-1.28, 8.69, 18.87], [1.54, 8.14, 18.85], [2.48, 5.41, 18.9], [3.42, 2.71, 18.9], [-0.36, 5.98, 18.88], [0.59, 3.27, 18.93], [-5.99, 7.05, 18.89], [-3.17, 6.5, 18.88], [-2.24, 3.82, 18.92], [-6.25, 4.38, 10.5]]}, "notes_on_the_results": {"doubts": ["For N as an interstitial, at the interface: at its highest point in either direction the two sides have sheared by 0.4 Å, which one defect couldn't do to a wide interface, so that barrier may depend on the cell's width."]}, "run_times": ["search for forms and paths on the learned potential PET-MAD (190 atoms): 9,504 s on 16 vCPUs (Intel Xeon).", "r²SCAN relaxations of forms, paths and saddles in the DFT code, 15 runs (190 atoms): 15 to 453 s each on one H100.", "force constants on the learned potential PET-MAD, from which DFT's optimiser starts, 11 runs (190 atoms): 60 to 600 s each on 8 vCPUs (AMD EPYC, Intel Xeon).", "search for forms and paths on the learned potential PET-MAD, 10 runs (190 atoms): 164 to 4,100 s each on 8 vCPUs (AMD EPYC, Intel Xeon).", "r²SCAN single point, with a search for lower electronic states, in the DFT code, 12 runs (190 atoms): 76 to 128 s each on one H100.", "PBEsol stresses of the perfect crystal, for its lattice, in the DFT code (3 atoms): 6 s on 16 vCPUs (AMD EPYC).", "PBEsol single point, with a search for lower electronic states, in the DFT code, 4 runs (189 to 190 atoms): 29 to 36 s each on one H100.", "RPBE stresses of the perfect crystal, for its lattice, in the DFT code (3 atoms): 6 s on 16 vCPUs (AMD EPYC).", "RPBE single point, with a search for lower electronic states, in the DFT code, 3 runs (190 atoms): 33 to 45 s each on one H100.", "r²SCAN single point, with a search for lower electronic states, in the DFT code (189 atoms): 76 s on one H200.", "RPBE single point, with a search for lower electronic states, in the DFT code (189 atoms): 30 s on one H200.", "r²SCAN single point, with a search for lower electronic states, in the DFT code (96 atoms): 340 s on 8 vCPUs (AMD EPYC).", "PBEsol single point, with a search for lower electronic states, in the DFT code (96 atoms): 219 s on 8 vCPUs (AMD EPYC).", "RPBE single point, with a search for lower electronic states, in the DFT code (96 atoms): 174 s on 8 vCPUs (AMD EPYC)."]}